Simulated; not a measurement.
{"formula": "ZnSeO3", "space_group": "Pbca", "property": "relaxed structure and ground state", "method": {"name": "PBEsol", "program": "dft", "in_general": "The crystal is relaxed with density functional theory in a plane-wave PAW code, using PBEsol, a GGA functional, with spin. DFT starts from a learned potential's guess (PET-MAD or PET-OMat) where that lies near the starting structure, and from the starting structure too where the guess goes far. A few collinear magnetic orders are tried wherever a moment survives, and the relaxation keeps the starting symmetry unless such an order lowers it. All this is at 0 K, for perfectly ordered crystals, without zero-point energy, spin–orbit coupling, a Hubbard U or long-range dispersion forces."}, "values": {"volume_Å3_per_atom": 13.43, "density_g_per_cm3": 4.75, "formation_energy_eV_per_atom": -1.132, "band_gap_eV": 4.1, "least_direct_gap_eV": 4.13, "magnetic_order": "none"}, "structure": {"cell": {"a": 6.2, "b": 11.925, "c": 7.268}, "sites": [["Zn", "8c", 0.1349, 0.095, 0.1087], ["Se", "8c", 0.109, 0.1436, 0.5432], ["O", "8c", 0.0185, 0.5919, 0.1543], ["O", "8c", 0.1562, 0.5663, 0.5319], ["O", "8c", 0.2028, 0.2312, 0.9633]], "relaxed_in": "PBEsol", "starting_structure": "a measured one from the Crystallography Open Database", "before_relaxation": {"space_group": "Pbca", "cell": {"a": 6.225, "b": 11.976, "c": 7.188}, "sites": [["Zn", "8c", 0.1352, 0.0957, 0.1074], ["Se", "8c", 0.1118, 0.1425, 0.5445], ["O", "8c", 0.0154, 0.5932, 0.1518], ["O", "8c", 0.1602, 0.5655, 0.5311], ["O", "8c", 0.202, 0.234, 0.9657]]}}, "measured": ["Measured at an unlisted temperature: a = 6.225 Å, b = 11.976 Å and c = 7.188 Å (Bensch and Günter, Zeitschrift für Kristallographie 174, 291, 1986; COD 9017370). The relaxed volume is 0.3% larger. In the measured cell, the relaxed fractional coordinates put every atom within 0.04 Å of its measured place."], "notes_on_the_results": {"notes": ["Relaxed ZnSeO₃: space group Pbca, 40 atoms in the primitive cell, 13.43 Å³ per atom, 4.75 g/cm³", "Neighbours: Zn has 5 O at 1.97 to 2.17 Å. Se has 3 O (1 at 1.70, 1 at 1.73 and 1 at 1.75 Å) [SeO₃ trigonal pyramid]. O1 has 1 Se at 1.75 Å and 2 Zn at 1.97 and 2.17 Å. O2 has 1 Se at 1.73 Å and 2 Zn at 2.01 and 2.10 Å. O3 has 1 Se at 1.70 Å and 1 Zn at 1.98 Å (Se–O–Zn 118°). The shortest Zn–Zn distance is 3.23 Å.", "Formation energy: −1.132 eV per atom, from hcp Zn (space group P6_3/mmc), trigonal Se (space group P3_121) and O₂ molecules.", "Magnetism: no moments survive from a start with parallel spins.", "Band gap (PBEsol): 4.10 eV, indirect, from a point near k = (0.22, 0, 0.33) to a point near k = (0, 0, 0.2). At their nearest, the two edges' k-points lie 0.25 Å⁻¹ apart. The least direct gap is 4.13 eV, at a point near k = (0, 0, 0.28). Here k is in the reciprocal axes of the conventional cell."]}, "run_times": {"this_calculation": ["The learned potential PET-MAD, first guess at the structure, which DFT may not use (40 atoms): 11 s on 4 vCPUs (Intel Xeon).", "PBEsol single point (40 atoms, 18 k-points, spin-polarised): 59 s on 4 vCPUs (Intel Xeon).", "PBEsol single point (40 atoms, 90 k-points): 15 s on 16 vCPUs (AMD EPYC).", "PBEsol relaxation (40 atoms, 18 k-points, 6 steps): 13 s on 16 vCPUs (AMD EPYC).", "PBEsol single point with band energies, 2 runs (40 atoms, 18 k-points): 14 s (bands at 26 k-points) and 17 s (bands at 60 k-points) on 16 vCPUs.", "Together these used 20 vCPU-minutes."]}}